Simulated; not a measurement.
{"formula": "Lu4PdGa12", "space_group": "Im-3m", "property": "electron–phonon coupling and superconductivity", "method": {"name": "Harmonic phonons and their coupling to the electrons by linear response in r²SCAN, without spin–orbit coupling, and then the isotropic Eliashberg equations, with an assumed μ* of 0.13, the conventional value (arXiv:cond-mat/9604124), which we take at the phonons' root mean square energy", "program": "dft", "known_error": "In our tests on 39 superconductors it gave 0.3 to 5.5 times the measured transition temperature, and typically 1.3 times, on 20 its λ was typically 1.5 times the value inferred from experiment, and a few metals that hardly superconduct, or don't, got transitions of up to 12 K."}, "notes": ["The mesh of phonons stands for a supercell 15 Å wide. The electrons' smearing of 0.4 eV, with which the phonons were calculated, can hide a weak charge-density wave. For the sums over the Fermi surface, the phonons and their coupling were interpolated onto a much denser mesh.", "A transition temperature of zero means that none was found down to 0.1 K."], "values": {"electron_phonon_coupling_lambda": 0.28, "lambda_by_the_element_that_moves": {"Lu": 0.09, "Pd": 0.01, "Ga": 0.17}, "three_lowest_branches_share_of_lambda_percent": 17, "most_strongly_coupled_share_of_the_zone_that_gives_half_of_lambda_percent": 44, "superconducting_temperature_K": 0.0, "superconducting_temperature_at_other_mu_star_K": {"0.10": 0, "0.16": 0}, "superconducting_temperature_anisotropic_K": 0.0, "sommerfeld_coefficient_with_phonon_enhancement_mJ_per_K2_per_mol_of_formula_units": 9.4, "states_of_both_spins_at_fermi_level_per_eV_per_atom": 0.18, "plasma_energy_eV": 3.5, "root_mean_square_fermi_speed_1e6_m_per_s": 0.68, "coupling_weighted_logarithmic_mean_phonon_energy_meV": 13, "coupling_weighted_root_mean_square_phonon_energy_meV": 16, "lambda_times_mean_square_phonon_energy_meV2": 68, "phonon_energy_below_which_half_of_lambda_lies_meV": 14, "highest_phonon_energy_meV": 27}, "structure": {"cell": {"a": 8.456}, "sites": [["Lu", "8c", 0.25, 0.25, 0.25], ["Pd", "2a", 0, 0, 0], ["Ga", "12d", 0.25, 0, 0.5], ["Ga", "12e", 0.2969, 0, 0]], "relaxed_in": "r²SCAN", "starting_structure": "a calculated one from the Materials Project"}, "ground_state": {"method": "r²SCAN", "program": "dft", "energy_above_hull_meV_per_atom": 0, "magnetic_order": "none"}, "notes_on_the_results": {"notes": ["With an eighth of the points on the mesh for the Fermi surface, λ comes out within 1%. The full mesh's density of states is within 3% of the converged one. The phonons' own mesh wasn't refined."]}, "run_times": {"this_property": ["r²SCAN single point, 2 runs (17 atoms): 16 s (32 k-points) and 30 s (7×7×7 k-mesh) on 4 vCPUs (Intel Xeon).", "r²SCAN relaxation (17 atoms, 5×5×5 k-mesh, 2 steps): 10 s on 16 vCPUs (Intel Xeon).", "r²SCAN DFPT electron–phonon coupling with its ground state, Boltzmann resistivity and Eliashberg equations (17 atoms, 4×4×4 k-mesh, 2×2×2 q-mesh, 12×12×12 fine k- and q-mesh): 2.1 h on 60 vCPUs (Intel Xeon).", "Together these used 127 vCPU-hours."]}}